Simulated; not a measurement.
{"formula": "ZnGa4", "space_group": "Fmmm", "property": "electric field gradients and quadrupole couplings", "method": {"name": "r²SCAN", "program": "dft", "known_error": "In our tests on 74 crystals, 83 quadrupole couplings of various elements lay typically 10% from the measured ones, and within 25% four times in five, though small ones can be far off."}, "notes": ["The gradients are for atoms at rest. Vzz is the tensor's principal value of largest size. A coupling is the size of eQVzz/h, for the isotope's tabulated quadrupole moment Q (Stone, IAEA, INDC(NDS)-0833, 2021). A site's number counts its element's sites in the structure's order."], "caution": "Some of these results are doubtful; see the notes after them.", "structure": {"cell": {"a": 2.694, "b": 5.188, "c": 25.08}, "sites": [["Zn", "4a", 0, 0, 0], ["Ga", "8i", 0, 0, 0.1984], ["Ga", "8i", 0, 0, 0.4042]], "relaxed_in": "r²SCAN", "starting_structure": "a calculated one from the Alexandria database"}, "values": {"sites": {"Zn": {"Vzz_1e21_V_per_m2": 3.8, "asymmetry": 0.83, "isotope": "67Zn", "quadrupole_coupling_size_MHz": 11.2, "highest_NQR_line_MHz": 3.05}, "Ga1": {"Vzz_1e21_V_per_m2": -2.53, "asymmetry": 0.1, "Vzz_axis": "along a (towards a neighbouring Ga)", "isotope": "69Ga", "quadrupole_coupling_size_MHz": 10.4, "highest_NQR_line_MHz": 5.23}, "Ga2": {"Vzz_1e21_V_per_m2": 2.83, "asymmetry": 0.81, "Vzz_axis": "along b", "isotope": "69Ga", "quadrupole_coupling_size_MHz": 11.7, "highest_NQR_line_MHz": 6.45}}}, "ground_state": {"method": "r²SCAN", "program": "dft", "energy_above_hull_meV_per_atom": 148, "magnetic_order": "none"}, "notes_on_the_results": {"notes": ["At Ga1, a coarser mesh of k-points changes the gradient by 9%.", "By Löwdin's projections, Ga1's p orbital along the axis of Vzz holds 0.64 electrons, and the two across it 0.56 each on average; Ga2's p orbital along the axis of Vzz holds 0.61 electrons, and the two across it 0.75 each on average. These counts move charge from anions to cations, so they compare only between sites with like neighbours, and to about 0.03 electron. In our tests an imbalance of under 0.2 electron followed the gradient poorly.", "At Zn, a coarser mesh of k-points may change the gradient by up to a quarter, or by 0.04 × 10²¹ V/m² where it is small.", "Where the asymmetry is near 1, Vzz's sign and axis say little.", "The remaining notes are on the crystal's structure and ground state.", "Another structure of this formula, one from Alexandria in space group P4/mcc, lies 32 meV per atom below the crystal."]}, "run_times": {"this_property": ["r²SCAN single point with electric field gradients (5 atoms, 6,480 k-points): 23 s on 16 vCPUs (Intel Xeon).", "r²SCAN single point with electric field gradients (5 atoms, 2,304 k-points): 31 s on 4 vCPUs (AMD EPYC).", "r²SCAN single point (5 atoms, 1,280 k-points): 47 s on 4 vCPUs (Intel Xeon).", "Together these used 11 vCPU-minutes."]}}